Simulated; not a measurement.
{"formula": "Cu2GaSnTe4", "space_group": "I-42m", "property": "electric field gradients and quadrupole couplings", "method": {"name": "r²SCAN+rVV10", "program": "dft", "known_error": "In our tests on 74 crystals, 83 quadrupole couplings of various elements lay typically 10% from the measured ones, and within 25% four times in five, though small ones can be far off."}, "notes": ["The gradients are for atoms at rest. Vzz is the tensor's principal value of largest size. A coupling is the size of eQVzz/h, for the isotope's tabulated quadrupole moment Q (Stone, IAEA, INDC(NDS)-0833, 2021).", "Spin–orbit coupling is left out, which can move the gradients at and beside Sn and Te. In our tests it moved some heavy elements' by next to nothing, and Bi's in Bi₂Se₃ by over half."], "caution": "Some of these results are doubtful; see the notes after them.", "values": {"sites": {"Cu": {"Vzz_1e21_V_per_m2": -0.14, "asymmetry": 0.0, "Vzz_axis": "along c", "isotope": "63Cu", "quadrupole_coupling_size_MHz": 0.76, "highest_NQR_line_MHz": 0.38}, "Ga": {"Vzz_1e21_V_per_m2": -2.13, "asymmetry": 0.0, "isotope": "69Ga", "quadrupole_coupling_size_MHz": 8.8, "highest_NQR_line_MHz": 4.4}, "Sn": {"Vzz_1e21_V_per_m2": 0.94, "asymmetry": 0.0}, "Te": {"Vzz_1e21_V_per_m2": -25.3, "asymmetry": 0.75}}}, "structure": {"cell": {"a": 6.212, "c": 12.099}, "sites": [["Cu", "4d", 0, 0.5, 0.25], ["Ga", "2a", 0, 0, 0], ["Sn", "2b", 0, 0, 0.5], ["Te", "8i", 0.228, 0.228, 0.1409]], "relaxed_in": "r²SCAN+rVV10", "starting_structure": "a calculated one from the Alexandria database"}, "ground_state": {"method": "r²SCAN+rVV10", "program": "dft", "energy_above_hull_meV_per_atom": 75, "magnetic_order": "none"}, "notes_on_the_results": {"notes": ["At Cu, a coarser mesh of k-points changes the gradient by 21%.", "By Löwdin's projections, Cu's d orbitals hold 9.83 electrons, and dxy + dx²−y² − (dxz + dyz)/2 − dz² is −0.03, with z along the axis of Vzz. These counts move charge from anions to cations, so they compare only between sites with like neighbours, and to about 0.03 electron. A positive imbalance makes Vzz more positive, but uneven p orbitals, which aren't counted, often outweigh it.", "At Ga, Sn and Te, a coarser mesh of k-points may change the gradient by up to a quarter, or by 0.04 × 10²¹ V/m² where it is small."]}, "run_times": {"this_property": ["r²SCAN+rVV10 single point with electric field gradients, 2 runs (8 atoms): 16 s (800 k-points) and 34 s (2,025 k-points) on 16 vCPUs (AMD EPYC).", "r²SCAN+rVV10 single point (8 atoms, 392 k-points): 48 s on 4 vCPUs (AMD EPYC).", "Together these used 17 vCPU-minutes."]}}